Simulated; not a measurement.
{"title": "SiH₂Cl* + H* → SiH₂* + HCl(g), at the two atoms of one dimer (Si–SiH₂Cl and Si–H) on otherwise H-covered 3C-SiC(001)-2×1", "sort": "elimination from an adsorbed fragment", "process": "epitaxy on 3C-SiC from the vapour, or its doping, pretreatment or contamination", "equation": "SiH₂Cl* + H* → SiH₂* + HCl(g)", "surface": "H-covered 3C-SiC(001)-2×1: rows of dimers, eight to a cell, on the face that ends in Si. Each dangling bond bears H, except at the reacting site. The site is the two atoms of one dimer (Si and Si), of which the first bears SiH₂Cl and the second H. In the equation, * marks a group on the surface.", "series": [{"series": "elimination from an adsorbed fragment, as the crystal changes (reaction: SiH₂Cl* + H* → SiH₂* + HCl(g); face: (001)-2×1; cover of the other sites: H; site: the two atoms of one dimer)", "what_changes": "the crystal", "here": "3C-SiC, at the two atoms of one dimer (Si–SiH₂Cl and Si–H)"}, {"series": "elimination from an adsorbed fragment, as the reaction changes (crystal: 3C-SiC; face: (001)-2×1; cover of the other sites: H; site: the two atoms of one dimer)", "what_changes": "the reaction", "here": "SiH₂Cl* + H* → SiH₂* + HCl(g), at the two atoms of one dimer (Si–SiH₂Cl and Si–H)"}], "method": {"slab": "The slab has 7 atomic layers, and was built at the bulk's r²SCAN+rVV10 lattice constants. Its lowest two layers are held, as is the underside's ending of H on dimers. The top's reconstruction and cover were chosen, and weren't tested against others. For this record DFT relaxed all but the 48 held atoms of the slab's 147 (Si₆₅C₄₈H₃₃Cl), in a periodic cell of 12.31 by 12.31 Å at 90° (1.52 nm²) that is 25 Å high.", "dft": "Plane-wave PAW DFT in our DFT code, with a cutoff of 510 eV (around which the plane waves fade out), a 2×2 mesh of k-points shifted from Γ by 0.5 and 0.5 of a step, Gaussian smearing of 0.02 eV and a dipole correction. Each gas is one molecule in a box, at the same cutoff. Structures were converged on r²SCAN+rVV10's own forces, to 0.03 eV/Å unless a doubt says otherwise, by our optimiser, in which a learned potential only chooses the next point. Each energy is then a single point with a search for lower electronic states, magnetic ones included. The values in HSE06-D3(BJ), rev-vdW-DF2, RPBE and ωB97M-V are such single points on r²SCAN+rVV10's structures, and not those methods' own minima or saddles. RPBE has no dispersion term, so can put a state that dispersion binds, as it does a large adsorbed molecule, far too high.", "search": "Paths were searched with the potential PET-MAD (PET-MAD-S 1.6, learned from r²SCAN without spin), with D3(BJ) added. From 2 choices of reacting atoms it relaxed 95 poses with the bonds half made, tried to climb from 2 of them to saddles, and drove the bonds from 10 other starts, and found 10 paths, repeats included. The choices were of these sorts: the group's Cl leaves with the other site's H; the group's Cl leaves with the other site's H, and its Si atom bonds to that site. One of the lowest paths was then tried in DFT. Each saddle has a negative curvature in DFT, and was followed down on both sides. A lower path, or another reaction altogether, may exist.", "zero_point_terms": "They are harmonic, from the vibrations of 11 atoms at and around the reacting bonds, with all the others held. Each is for r²SCAN+rVV10's own states, and needn't suit a method whose value is between others."}, "known_errors": ["This sort of step hasn't been checked against measurements. Where 17 of our saddles' energies from the gas were set against experiments, mostly for small molecules on silicon and metals, r²SCAN+rVV10 was off by 0.38 eV on average (70% of their mean size), and too low in 16. On the same structures the error was 0.30 eV (55%) in rev-vdW-DF2, 0.28 eV (51%) in RPBE.", "In 94 random steps of this kind, a second search with two to four times the tries found a path more than 0.1 eV lower, or one with no barrier, in 6, where barriers averaged 1.0 eV. Six slower ones hadn't ended, and neither search can find a mechanism that wasn't among its routes.", "On our structures, mostly of non-metals, VASP's single points repeated 133 of r²SCAN+rVV10's barriers to 0.008 eV on average (1% of their mean size), and 159 reaction energies to 0.012 eV (1%). A finer k-mesh moved such values by under 0.01 eV on average (under 1%), and by 0.17 eV at most.", "Energies are electronic ones, extrapolated to no smearing, with no zero-point, thermal or entropy terms and no spin–orbit coupling. They hold for this slab and coverage, and the slab's size wasn't varied for this case."], "doubts": ["Some of these results are doubtful; see the notes after them."], "reacting_bonds": {"site_and_mechanism": "the group's Cl leaves with the other site's H, and its Si atom bonds to that site", "bonds_to_form": ["Cl145–H143", "Si144–Si12"], "bonds_to_break": ["Si144–Cl145", "Si12–H143"]}, "outcome": "One saddle was found on the path.", "values": [{"quantity": "barrier", "definition": "The energy of the saddle less that of the surface before the step.", "eV": {"r²SCAN+rVV10": 2.75, "HSE06-D3(BJ)": 2.87, "rev-vdW-DF2": 2.53, "RPBE": 2.62, "ωB97M-V": 3.18}, "agreement": "The slab's 4 methods with dispersion span 0.65 eV, or 24% of r²SCAN+rVV10's value.", "zero_point_term_to_add_eV": {"r²SCAN+rVV10": -0.16}}, {"quantity": "reverse barrier", "definition": "The energy of the saddle less that of the path's end.", "eV": {"r²SCAN+rVV10": 0.27, "HSE06-D3(BJ)": 0.3, "rev-vdW-DF2": 0.25, "RPBE": 0.36, "ωB97M-V": 0.34}, "agreement": "The slab's 4 methods with dispersion span 0.09 eV, or 33% of r²SCAN+rVV10's value.", "zero_point_term_to_add_eV": {"r²SCAN+rVV10": -0.08}}, {"quantity": "reaction energy", "definition": "The energy of the products apart less that of the surface before the step. It's negative where the step releases energy. The surface after was relaxed from this path's end, and may not be in its lowest form.", "eV": {"r²SCAN+rVV10": 2.72, "HSE06-D3(BJ)": 2.85, "rev-vdW-DF2": 2.49, "RPBE": 2.23, "ωB97M-V": 3.07}, "agreement": "The slab's 4 methods with dispersion agree on the sign, and span 0.58 eV, or 21% of r²SCAN+rVV10's value. RPBE, without dispersion, has the same sign as r²SCAN+rVV10.", "zero_point_term_to_add_eV": {"r²SCAN+rVV10": -0.12}}, {"quantity": "reaction energy before anything leaves", "definition": "The energy of the path's end less that of the surface before the step.", "eV": {"r²SCAN+rVV10": 2.48, "HSE06-D3(BJ)": 2.57, "rev-vdW-DF2": 2.28, "RPBE": 2.26, "ωB97M-V": 2.84}, "agreement": "The slab's 4 methods with dispersion agree on the sign, and span 0.56 eV, or 23% of r²SCAN+rVV10's value. RPBE, without dispersion, has the same sign as r²SCAN+rVV10.", "zero_point_term_to_add_eV": {"r²SCAN+rVV10": -0.08}}, {"quantity": "desorption energy of what leaves", "definition": "The energy of the products apart less that of the path's end. It includes the surface's relaxation afterwards, and no barrier to it was searched for.", "eV": {"r²SCAN+rVV10": 0.24, "HSE06-D3(BJ)": 0.28, "rev-vdW-DF2": 0.21, "RPBE": -0.03, "ωB97M-V": 0.23}, "agreement": "The slab's 4 methods with dispersion agree on the sign, and span 0.07 eV, or 29% of r²SCAN+rVV10's value.", "zero_point_term_to_add_eV": {"r²SCAN+rVV10": -0.04}}], "rate_constants": {"about": "log₁₀ of rates in s⁻¹ over one saddle at one site, by harmonic transition-state theory. Each takes its method's energies, and r²SCAN+rVV10's quantum vibrations of the atoms that the zero-point terms cover, with those under 50 cm⁻¹ raised to that. The spread is that of the methods with dispersion. It isn't the whole error, since tunnelling, other paths, anharmonic motion and the other atoms' entropy are left out. None is given where a barrier is too low for the theory, or from a molecule that the method binds by under 3kT. They haven't been checked against measurements, and aren't rates of growth or etching.", "tables": [{"of": "From the surface before the step over the saddle.", "rates": [{"celsius": 1100, "log10_per_second": {"r²SCAN+rVV10": 4.2, "HSE06-D3(BJ)": 3.8, "rev-vdW-DF2": 5.0, "RPBE": 4.7, "ωB97M-V": 2.7}, "spread_in_decades": 2.3}, {"celsius": 1350, "log10_per_second": {"r²SCAN+rVV10": 5.8, "HSE06-D3(BJ)": 5.4, "rev-vdW-DF2": 6.4, "RPBE": 6.2, "ωB97M-V": 4.4}, "spread_in_decades": 2.0}, {"celsius": 1600, "log10_per_second": {"r²SCAN+rVV10": 6.9, "HSE06-D3(BJ)": 6.5, "rev-vdW-DF2": 7.5, "RPBE": 7.2, "ωB97M-V": 5.7}, "spread_in_decades": 1.8}]}]}, "notes": ["Where two minima follow each other on the path, the saddle between them wasn't located. They can differ in conformation or in bonding."], "states": {"about": "All of these are r²SCAN+rVV10's, unless a key names another method. An atom's number is its place in the cell, and a bonded neighbour is any atom within about 1.3 times the sum of the covalent radii, which at a saddle can be a mere contact. Energies count from the surface before the step, with any arriving gas far away. An imaginary wavenumber is from DFT's curvature along a direction that the optimiser's model gave, so its size is a lower limit. Stiff vibrations are the harmonic ones above 1300 cm⁻¹, of the atoms around the reacting bonds alone. Bader's charges are left out where their basins were doubtful, and on a slab with covalent bonds between like atoms, where their signs can mislead. Löwdin's are on another scale, and are too positive by the electrons that their orbitals miss, as their mean shows. A slab's gap and edges are those of the whole thin slab at its k-points, surface states and underside included, so they aren't the material's own. Those points omit Γ, so they can overstate even the slab's gap, and serve only to compare states. Where a molecule has no bound empty level, its LUMO is a state of its box. The dipole is the whole cell's, and is positive where its positive end is on top.", "in_order": [{"state": "the surface before the step", "is": "a minimum", "energy_eV": 0.0, "lengths_Å": {"Cl145–H143": 3.15, "Si144–Si12": 3.93, "Si144–Cl145": 2.08, "Si12–H143": 1.48}, "stiff_vibrations_per_cm": [2225, 2227, 2241], "bonded_neighbours_Å": {"Si12": "H143 1.48, C28 1.88, C24 1.89, Si11 2.39", "H143": "Si12 1.48", "Si144": "H146 1.48, H147 1.48, Cl145 2.08, Si11 2.37", "Cl145": "Si144 2.08"}, "loewdin_charges_e": {"Si12": 0.66, "H143": -0.07, "Si144": 0.58, "Cl145": -0.27, "mean of all atoms": 0.04}, "gap_eV": {"r²SCAN+rVV10": 2.49, "HSE06-D3(BJ)": 3.03}, "band_edges_from_the_vacuum_eV": {"r²SCAN+rVV10": {"highest_filled": -5.74, "lowest_empty": -3.25}, "HSE06-D3(BJ)": {"highest_filled": -6.07, "lowest_empty": -3.04}}, "dipole_e_Å": -0.07}, {"state": "the path's start", "is": "a minimum", "energy_eV": 0.0, "lengths_Å": {"Cl145–H143": 3.14, "Si144–Si12": 3.93, "Si144–Cl145": 2.08, "Si12–H143": 1.48}}, {"state": "intermediate 1", "is": "a minimum", "energy_eV": 1.7, "lengths_Å": {"Cl145–H143": 2.69, "Si144–Si12": 2.59, "Si144–Cl145": 2.17, "Si12–H143": 1.47}, "other_bonds_since_the_reactants": "Si11–Si12 parted"}, {"state": "the saddle", "is": "a saddle", "energy_eV": 2.75, "lengths_Å": {"Cl145–H143": 1.69, "Si144–Si12": 2.43, "Si144–Cl145": 2.97, "Si12–H143": 1.69}, "angles_deg": {"Si144–Cl145–H143": 57, "Si12–H143–Cl145": 156, "Cl145–Si144–Si12": 75, "H143–Si12–Si144": 72}, "imaginary_wavenumber_per_cm": 657, "stiff_vibrations_per_cm": [2261, 2296], "bonded_neighbours_Å": {"Si12": "H143 1.69, C24 1.89, C28 1.89, Si144 2.43", "H143": "Cl145 1.69, Si12 1.69", "Si144": "H147 1.47, H146 1.47, Si11 2.26, Si12 2.43", "Cl145": "H143 1.69"}, "loewdin_charges_e": {"Si12": 0.53, "H143": 0.08, "Si144": 0.38, "Cl145": -0.48, "mean of all atoms": 0.04}, "gap_eV": {"r²SCAN+rVV10": 1.87, "HSE06-D3(BJ)": 2.33}, "dipole_e_Å": -0.5, "other_bonds_since_the_reactants": "Si11–Si12 parted"}, {"state": "the path's end", "is": "a minimum", "energy_eV": 2.48, "lengths_Å": {"Cl145–H143": 1.31, "Si144–Si12": 2.32, "Si144–Cl145": 3.54, "Si12–H143": 2.62}, "stiff_vibrations_per_cm": [2233, 2257, 2488], "bonded_neighbours_Å": {"Si12": "C24 1.89, C28 1.89, Si144 2.32", "H143": "Cl145 1.31", "Si144": "H147 1.48, H146 1.48, Si11 2.27, Si12 2.32", "Cl145": "H143 1.31"}, "loewdin_charges_e": {"Si12": 0.43, "H143": 0.22, "Si144": 0.3, "Cl145": -0.22, "mean of all atoms": 0.04}, "gap_eV": {"r²SCAN+rVV10": 1.75, "HSE06-D3(BJ)": 2.12}, "dipole_e_Å": -0.1, "other_bonds_since_the_reactants": "Si11–Si12 parted"}, {"state": "the surface after the step", "is": "a minimum", "lengths_Å": {"Si144–Si12": 2.29}, "stiff_vibrations_per_cm": [2221, 2242], "bonded_neighbours_Å": {"Si12": "C28 1.88, C24 1.88, Si144 2.29", "Si144": "H147 1.48, H146 1.48, Si11 2.29, Si12 2.29"}, "loewdin_charges_e": {"Si12": 0.48, "Si144": 0.29, "mean of all atoms": 0.04}, "gap_eV": {"r²SCAN+rVV10": 1.64, "HSE06-D3(BJ)": 2.0}, "band_edges_from_the_vacuum_eV": {"r²SCAN+rVV10": {"highest_filled": -4.61, "lowest_empty": -2.96}, "HSE06-D3(BJ)": {"highest_filled": -4.75, "lowest_empty": -2.74}}, "dipole_e_Å": 0.18, "other_bonds_since_the_reactants": "Si11–Si12 parted"}, {"state": "the leaving gas", "is": "a molecule of HCl", "lengths_Å": {"Cl145–H143": 1.28}, "stiff_vibrations_per_cm": [2972], "bonded_neighbours_Å": {"H143": "Cl145 1.28", "Cl145": "H143 1.28"}, "loewdin_charges_e": {"H143": 0.28, "Cl145": -0.19, "mean of all atoms": 0.05}, "homo_lumo_gap_eV": {"r²SCAN+rVV10": 7.77, "HSE06-D3(BJ)": 8.29}}]}, "structures": {"about": "Positions in Å of the reacting groups and the atoms that hold them, with the vacuum along +z. The slab is periodic in its plane, so two bonded atoms may be printed a cell apart. The minima and saddles are r²SCAN+rVV10's.", "the path's start": "Si11 6.50 6.16 13.82; Si12 8.89 6.16 13.78; C24 9.21 4.61 12.76; C28 9.21 7.70 12.76; H143 9.62 6.16 15.08; Si144 5.69 6.15 16.05; Cl145 7.37 6.14 17.27; H146 4.92 7.36 16.42; H147 4.91 4.94 16.41", "the saddle": "Si11 6.22 6.16 13.80; Si12 9.22 6.16 13.86; C24 9.21 4.61 12.77; C28 9.21 7.70 12.77; H143 10.03 6.15 15.34; Si144 7.56 6.15 15.62; Cl145 10.17 6.15 17.03; H146 7.47 7.43 16.35; H147 7.47 4.88 16.35", "the path's end": "Si11 6.18 6.16 13.80; Si12 9.22 6.15 13.85; C24 9.21 4.61 12.78; C28 9.21 7.70 12.78; H143 10.26 6.12 16.26; Si144 7.63 6.15 15.55; Cl145 10.57 6.10 17.53; H146 7.64 7.40 16.35; H147 7.64 4.91 16.35"}, "notes_on_the_results": {"doubts": ["Intermediate 1 lies 1.70 eV above the path's start. No path up to it was converged, so a higher saddle may lie there.", "By intermediate 1, Si11–Si12 parted too. The equation doesn't show that, and the energies include it."]}, "run_times": ["relaxations with the learned potential PET-MAD and D3(BJ) (147 atoms): 33 s on 8 vCPUs (AMD EPYC).", "search for the step's paths with the learned potential PET-MAD and D3(BJ) (147 atoms): 2,027 s on 16 vCPUs (Intel Xeon).", "r²SCAN+rVV10 relaxation in our DFT code, with the learned potential PET-MAD choosing the steps, 2 runs (145 to 147 atoms): 64 to 72 s each on 16 vCPUs (AMD EPYC, Intel Xeon).", "r²SCAN+rVV10 single point in our DFT code, with a search for lower electronic states, 7 runs (145 to 147 atoms): 133 to 610 s each on 16 vCPUs (AMD EPYC, Intel Xeon, Intel Xeon 6975P-C).", "r²SCAN+rVV10 search for saddles and their ends in our DFT code, with the learned potential PET-MAD choosing the steps (147 atoms): 3,071 s on 16 vCPUs (Intel Xeon).", "r²SCAN+rVV10 relaxation of a molecule in our DFT code, with the learned potential PET-MAD choosing the steps (2 atoms): 42 s on 8 vCPUs (Intel Xeon).", "r²SCAN+rVV10 single point of a molecule in our DFT code, with a search for lower electronic states (2 atoms): 21 s on 8 vCPUs (AMD EPYC 9755).", "rev-vdW-DF2 single point of a molecule in our DFT code, with a search for lower electronic states (2 atoms): 23 s on 8 vCPUs (Intel Xeon).", "RPBE single point of a molecule in our DFT code, with a search for lower electronic states (2 atoms): 5 s on 8 vCPUs (AMD EPYC 9755).", "HSE06-D3(BJ) single point of a molecule in our DFT code, with a search for lower electronic states (2 atoms): 10 s on 8 vCPUs (AMD EPYC 9755).", "ωB97M-V single point of a molecule in our DFT code, with a search for lower electronic states (2 atoms): 35 s on 8 vCPUs (AMD EPYC 9755).", "rev-vdW-DF2 single point in our DFT code, with a search for lower electronic states (147 atoms): 237 s on 16 vCPUs (Intel Xeon).", "RPBE single point in our DFT code, with a search for lower electronic states (147 atoms): 85 s on 16 vCPUs (AMD EPYC).", "HSE06-D3(BJ) single point in our DFT code, with a search for lower electronic states (147 atoms): 19 s on one H100.", "ωB97M-V single point in our DFT code, with a search for lower electronic states (147 atoms): 73 s on one H100.", "rev-vdW-DF2 single points on 3 structures in our DFT code, with a search for lower electronic states (147 atoms): 238 s on 16 vCPUs (AMD EPYC).", "RPBE single points on 3 structures in our DFT code, with a search for lower electronic states (147 atoms): 836 s on 16 vCPUs (Intel Xeon).", "HSE06-D3(BJ) single points on 3 structures in our DFT code, with a search for lower electronic states (147 atoms): 56 s on one H100.", "ωB97M-V single points on 3 structures in our DFT code, with a search for lower electronic states (147 atoms): 223 s on one H100.", "r²SCAN+rVV10 force constants by finite differences in our DFT code, 4 runs (145 to 147 atoms): 738 to 3,232 s each on 16 vCPUs (AMD EPYC, Intel Xeon).", "r²SCAN+rVV10 force constants by finite differences in our DFT code (2 atoms): 56 s on 8 vCPUs (Intel Xeon)."]}